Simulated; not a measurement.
{"series": "F, at the vacancy that O153 leaves in a stack of SiO₂ on Si(001) (model 3), and in stacks of the same bonding, by the channel's share of Ge", "what_changes": "the channel's share of Ge", "about": "These values are gathered from the members' own records, and the series may have further members that aren't given here. A pair of members is compared in the methods that have both. The methods disagree on it if two put it in opposite orders, each by more than any stated margin, and it's otherwise too close to tell if one is within that margin. Signs are counted likewise. A percentage is null where the mean size is within the margin. Agreement between methods doesn't show that they're right.", "quantities": [{"quantity": "the binding energy against the free atoms or radicals, in eV, with the Fermi level at mid-gap in the material that each member names", "methods_and_checks": [{"for": ["0%: a vacancy of O, with Si"], "about": "Plane-wave PAW DFT, with waves that fade out about a cutoff of 510 eV and end at 561, the one k-point (¼, ¼, ¼) and 0.01 eV of Gaussian smearing. The meta-GGA r²SCAN and the screened hybrid HSE06 each relaxed all the atoms, at a fixed lattice. The learned potential PET-MAD proposed the forms. Each defect is in its lowest held charge, and a group such as OH is whole unless a note says otherwise. A layer's band edges are calculated apart, in the same functional on a k-mesh, and lined up by the potential at its inner atoms. They are the bulk material's, and lack a thin layer's confinement, though a monolayer's are those of the lone sheet. A crystal's have r²SCAN's shift from spin–orbit coupling, which nothing else has, and a glass's lie in the tails of its bands. Against 10 measured activation energies of H₂'s reaction with dangling bonds and of the H's loss, with zero-point terms, HSE06 was 0.35 eV off on average (16% of their size). That missed our marks, but beat predicting no change between like cases. The others' mean misses were: HISS 0.36 eV (17%), r²SCAN 0.39 eV (18%). At the Si and Ge of a channel, its barriers counted from H₂ in the gas were on average 0.33 eV too low (21%), and its energies to free an H atom 0.48 eV too high (18%). Some of the measured barriers count from H₂ dissolved in the oxide, which could move that first error by 0.1 eV (6%) either way. Those are all in Si, SiGe, SiC or SiO₂, and no other material's, passivant's or step's energy was checked. r²SCAN's anharmonic X–H stretches were on average 2.6% from 12 measured ones, some of them on free surfaces. That failed our check, as it did no better between like cases than predicting no change. Against 10 measured levels of dangling bonds at Si and SiC under SiO₂, HSE06 was 0.58 eV off on average (28% of the gap). That failed our check, as it did no better between like cases than predicting no change. On Si its +1/0 levels were on average 0.31 eV too low (28%), and its 0/−1 levels 0.13 eV too high (12%). On SiC those of a C adatom over a second-layer C, which may not be the measured centre, were 2.01 eV too high (62%). Against 46 measured levels of main-group defects in bulk crystals, placed in the middle of such stacks' channels, HSE06 gave a value for 43, and was 0.13 eV off on average (7% of the gap). That missed our marks, but beat predicting no change between like cases. Against 24 measured levels of transition metals placed likewise, HSE06 was 0.18 eV off on average (13% of the gap). That passed our check. Against 9 measured levels in insulators, which are less surely assigned, HSE06 gave a value for 7, and was 0.54 eV off on average (8% of the insulator's calculated gap), mostly too low. That missed our marks, but beat predicting no change between like cases. Against 36 measured valence offsets at insulators, HSE06 was 0.73 eV off on average (36% of their size), mostly too low. That missed our marks, but beat predicting no change between like cases. HSE06's isotropic hyperfine couplings were a median of 22% from 9 measured ones. That missed our marks, but beat predicting no change between like cases. For SiO₂ on Si(001) (model 3), the HSE06 barrier for holes from Si into amorphous SiO₂, as a mean over its interfaces, is 0.69 eV (15%) under the median of 4 laboratories' measurements. For SiO₂ on Si(001) (model 3), the HSE06 barrier for electrons from the valence edge of Si into amorphous SiO₂, as a mean over its interfaces, is 0.55 eV (13%) under the median of 2 laboratories' measurements. On SiO₂ on Si(001) (model 3): The disorder of so small a cell leaves a built-in field of about 0.5 V/nm in the film, in HSE06, which shifts its levels with depth."}, {"for": ["25%: a vacancy of O, with Si₀.₇₅Ge₀.₂₅"], "about": "Plane-wave PAW DFT, with waves that fade out about a cutoff of 510 eV and end at 561, the one k-point (¼, ¼, ¼) and 0.01 eV of Gaussian smearing. The meta-GGA r²SCAN and the screened hybrid HSE06 each relaxed all the atoms, at a fixed lattice. The learned potential PET-MAD proposed the forms. Each defect is in its lowest held charge, and a group such as OH is whole unless a note says otherwise. A layer's band edges are calculated apart, in the same functional on a k-mesh, and lined up by the potential at its inner atoms. They are the bulk material's, and lack a thin layer's confinement, though a monolayer's are those of the lone sheet. A crystal's have r²SCAN's shift from spin–orbit coupling, which nothing else has, and a glass's lie in the tails of its bands. Against 10 measured activation energies of H₂'s reaction with dangling bonds and of the H's loss, with zero-point terms, HSE06 was 0.35 eV off on average (16% of their size). That missed our marks, but beat predicting no change between like cases. The others' mean misses were: HISS 0.36 eV (17%), r²SCAN 0.39 eV (18%). At the Si and Ge of a channel, its barriers counted from H₂ in the gas were on average 0.33 eV too low (21%), and its energies to free an H atom 0.48 eV too high (18%). Some of the measured barriers count from H₂ dissolved in the oxide, which could move that first error by 0.1 eV (6%) either way. Those are all in Si, SiGe, SiC or SiO₂, and no other material's, passivant's or step's energy was checked. r²SCAN's anharmonic X–H stretches were on average 2.6% from 12 measured ones, some of them on free surfaces. That failed our check, as it did no better between like cases than predicting no change. Against 10 measured levels of dangling bonds at Si and SiC under SiO₂, HSE06 was 0.58 eV off on average (28% of the gap). That failed our check, as it did no better between like cases than predicting no change. On Si its +1/0 levels were on average 0.31 eV too low (28%), and its 0/−1 levels 0.13 eV too high (12%). On SiC those of a C adatom over a second-layer C, which may not be the measured centre, were 2.01 eV too high (62%). Against 46 measured levels of main-group defects in bulk crystals, placed in the middle of such stacks' channels, HSE06 gave a value for 43, and was 0.13 eV off on average (7% of the gap). That missed our marks, but beat predicting no change between like cases. Against 24 measured levels of transition metals placed likewise, HSE06 was 0.18 eV off on average (13% of the gap). That passed our check. Against 9 measured levels in insulators, which are less surely assigned, HSE06 gave a value for 7, and was 0.54 eV off on average (8% of the insulator's calculated gap), mostly too low. That missed our marks, but beat predicting no change between like cases. Against 36 measured valence offsets at insulators, HSE06 was 0.73 eV off on average (36% of their size), mostly too low. That missed our marks, but beat predicting no change between like cases. HSE06's isotropic hyperfine couplings were a median of 22% from 9 measured ones. That missed our marks, but beat predicting no change between like cases. On SiO₂ on strained Si₀.₇₅Ge₀.₂₅(001): The disorder of so small a cell leaves a built-in field of about 0.5 V/nm in the film, in HSE06, which shifts its levels with depth. The alloy's order has two planes of pure Si and two of half Ge in turn, which a trend with depth will follow. The three planes beside interface 2 have no Ge."}], "members": [{"member": "0%: a vacancy of O, with Si", "note": "At mid-gap HSE06 has the charge 0 when bare, and +1 with the passivant. Bare: In HSE06 these atoms have left their sites in the clean stack, by up to 1.8 Å: in charge +2, Si118, Si137, O152 and O188; in charge +1, Si137. The energies and levels of such a charge include that rearrangement.", "HSE06": 4.83, "HISS": 5.23, "r²SCAN": 4.91}, {"member": "25%: a vacancy of O, with Si₀.₇₅Ge₀.₂₅", "note": "At mid-gap HSE06 has the charge 0 when bare, and +1 with the passivant. With the passivant: In charge −1 the atoms ended in different forms in HSE06 and r²SCAN, so part of their difference is one of structure.", "HSE06": 4.61, "HISS": 5.0, "r²SCAN": 4.72}], "agreement": {"margin": 0.05, "all methods": {"on_each_member's_sign": {"agree": 2, "disagree": 0}, "on_each_pair's_order": {"agree": 1, "disagree": 0}}, "HISS against HSE06": {"on_each_member's_sign": {"agree": 2, "disagree": 0}, "on_each_pair's_order": {"agree": 1, "disagree": 0}, "mean_difference": 0.395, "mean_absolute_difference_as_percent_of_the_mean_size": 8.4, "mean_absolute_difference_in_changes_between_members_as_percent_of_their_mean_size": 4.5}, "r²SCAN against HSE06": {"on_each_member's_sign": {"agree": 2, "disagree": 0}, "on_each_pair's_order": {"agree": 1, "disagree": 0}, "mean_difference": 0.095, "mean_absolute_difference_as_percent_of_the_mean_size": 2.0, "mean_absolute_difference_in_changes_between_members_as_percent_of_their_mean_size": 13.6}}}, {"quantity": "the energy that passivation takes up, in eV, with atoms exchanged with their elements and the Fermi level at mid-gap in the material that each member names", "methods_and_checks": [{"for": ["0%: a vacancy of O, with Si"], "about": "Plane-wave PAW DFT, with waves that fade out about a cutoff of 510 eV and end at 561, the one k-point (¼, ¼, ¼) and 0.01 eV of Gaussian smearing. The meta-GGA r²SCAN and the screened hybrid HSE06 each relaxed all the atoms, at a fixed lattice. The learned potential PET-MAD proposed the forms. Each defect is in its lowest held charge, and a group such as OH is whole unless a note says otherwise. A layer's band edges are calculated apart, in the same functional on a k-mesh, and lined up by the potential at its inner atoms. They are the bulk material's, and lack a thin layer's confinement, though a monolayer's are those of the lone sheet. A crystal's have r²SCAN's shift from spin–orbit coupling, which nothing else has, and a glass's lie in the tails of its bands. Against 10 measured activation energies of H₂'s reaction with dangling bonds and of the H's loss, with zero-point terms, HSE06 was 0.35 eV off on average (16% of their size). That missed our marks, but beat predicting no change between like cases. The others' mean misses were: HISS 0.36 eV (17%), r²SCAN 0.39 eV (18%). At the Si and Ge of a channel, its barriers counted from H₂ in the gas were on average 0.33 eV too low (21%), and its energies to free an H atom 0.48 eV too high (18%). Some of the measured barriers count from H₂ dissolved in the oxide, which could move that first error by 0.1 eV (6%) either way. Those are all in Si, SiGe, SiC or SiO₂, and no other material's, passivant's or step's energy was checked. r²SCAN's anharmonic X–H stretches were on average 2.6% from 12 measured ones, some of them on free surfaces. That failed our check, as it did no better between like cases than predicting no change. Against 10 measured levels of dangling bonds at Si and SiC under SiO₂, HSE06 was 0.58 eV off on average (28% of the gap). That failed our check, as it did no better between like cases than predicting no change. On Si its +1/0 levels were on average 0.31 eV too low (28%), and its 0/−1 levels 0.13 eV too high (12%). On SiC those of a C adatom over a second-layer C, which may not be the measured centre, were 2.01 eV too high (62%). Against 46 measured levels of main-group defects in bulk crystals, placed in the middle of such stacks' channels, HSE06 gave a value for 43, and was 0.13 eV off on average (7% of the gap). That missed our marks, but beat predicting no change between like cases. Against 24 measured levels of transition metals placed likewise, HSE06 was 0.18 eV off on average (13% of the gap). That passed our check. Against 9 measured levels in insulators, which are less surely assigned, HSE06 gave a value for 7, and was 0.54 eV off on average (8% of the insulator's calculated gap), mostly too low. That missed our marks, but beat predicting no change between like cases. Against 36 measured valence offsets at insulators, HSE06 was 0.73 eV off on average (36% of their size), mostly too low. That missed our marks, but beat predicting no change between like cases. HSE06's isotropic hyperfine couplings were a median of 22% from 9 measured ones. That missed our marks, but beat predicting no change between like cases. For SiO₂ on Si(001) (model 3), the HSE06 barrier for holes from Si into amorphous SiO₂, as a mean over its interfaces, is 0.69 eV (15%) under the median of 4 laboratories' measurements. For SiO₂ on Si(001) (model 3), the HSE06 barrier for electrons from the valence edge of Si into amorphous SiO₂, as a mean over its interfaces, is 0.55 eV (13%) under the median of 2 laboratories' measurements. On SiO₂ on Si(001) (model 3): The disorder of so small a cell leaves a built-in field of about 0.5 V/nm in the film, in HSE06, which shifts its levels with depth."}, {"for": ["25%: a vacancy of O, with Si₀.₇₅Ge₀.₂₅"], "about": "Plane-wave PAW DFT, with waves that fade out about a cutoff of 510 eV and end at 561, the one k-point (¼, ¼, ¼) and 0.01 eV of Gaussian smearing. The meta-GGA r²SCAN and the screened hybrid HSE06 each relaxed all the atoms, at a fixed lattice. The learned potential PET-MAD proposed the forms. Each defect is in its lowest held charge, and a group such as OH is whole unless a note says otherwise. A layer's band edges are calculated apart, in the same functional on a k-mesh, and lined up by the potential at its inner atoms. They are the bulk material's, and lack a thin layer's confinement, though a monolayer's are those of the lone sheet. A crystal's have r²SCAN's shift from spin–orbit coupling, which nothing else has, and a glass's lie in the tails of its bands. Against 10 measured activation energies of H₂'s reaction with dangling bonds and of the H's loss, with zero-point terms, HSE06 was 0.35 eV off on average (16% of their size). That missed our marks, but beat predicting no change between like cases. The others' mean misses were: HISS 0.36 eV (17%), r²SCAN 0.39 eV (18%). At the Si and Ge of a channel, its barriers counted from H₂ in the gas were on average 0.33 eV too low (21%), and its energies to free an H atom 0.48 eV too high (18%). Some of the measured barriers count from H₂ dissolved in the oxide, which could move that first error by 0.1 eV (6%) either way. Those are all in Si, SiGe, SiC or SiO₂, and no other material's, passivant's or step's energy was checked. r²SCAN's anharmonic X–H stretches were on average 2.6% from 12 measured ones, some of them on free surfaces. That failed our check, as it did no better between like cases than predicting no change. Against 10 measured levels of dangling bonds at Si and SiC under SiO₂, HSE06 was 0.58 eV off on average (28% of the gap). That failed our check, as it did no better between like cases than predicting no change. On Si its +1/0 levels were on average 0.31 eV too low (28%), and its 0/−1 levels 0.13 eV too high (12%). On SiC those of a C adatom over a second-layer C, which may not be the measured centre, were 2.01 eV too high (62%). Against 46 measured levels of main-group defects in bulk crystals, placed in the middle of such stacks' channels, HSE06 gave a value for 43, and was 0.13 eV off on average (7% of the gap). That missed our marks, but beat predicting no change between like cases. Against 24 measured levels of transition metals placed likewise, HSE06 was 0.18 eV off on average (13% of the gap). That passed our check. Against 9 measured levels in insulators, which are less surely assigned, HSE06 gave a value for 7, and was 0.54 eV off on average (8% of the insulator's calculated gap), mostly too low. That missed our marks, but beat predicting no change between like cases. Against 36 measured valence offsets at insulators, HSE06 was 0.73 eV off on average (36% of their size), mostly too low. That missed our marks, but beat predicting no change between like cases. HSE06's isotropic hyperfine couplings were a median of 22% from 9 measured ones. That missed our marks, but beat predicting no change between like cases. On SiO₂ on strained Si₀.₇₅Ge₀.₂₅(001): The disorder of so small a cell leaves a built-in field of about 0.5 V/nm in the film, in HSE06, which shifts its levels with depth. The alloy's order has two planes of pure Si and two of half Ge in turn, which a trend with depth will follow. The three planes beside interface 2 have no Ge."}], "members": [{"member": "0%: a vacancy of O, with Si", "note": "At mid-gap HSE06 has the charge 0 when bare, and +1 with the passivant. Bare: In HSE06 these atoms have left their sites in the clean stack, by up to 1.8 Å: in charge +2, Si118, Si137, O152 and O188; in charge +1, Si137. The energies and levels of such a charge include that rearrangement.", "HSE06": -4.05, "HISS": -4.58, "r²SCAN": -4.05}, {"member": "25%: a vacancy of O, with Si₀.₇₅Ge₀.₂₅", "note": "At mid-gap HSE06 has the charge 0 when bare, and +1 with the passivant. With the passivant: In charge −1 the atoms ended in different forms in HSE06 and r²SCAN, so part of their difference is one of structure.", "HSE06": -3.83, "HISS": -4.35, "r²SCAN": -3.86}], "agreement": {"margin": 0.05, "all methods": {"on_each_member's_sign": {"agree": 2, "disagree": 0}, "on_each_pair's_order": {"agree": 1, "disagree": 0}}, "HISS against HSE06": {"on_each_member's_sign": {"agree": 2, "disagree": 0}, "on_each_pair's_order": {"agree": 1, "disagree": 0}, "mean_difference": -0.525, "mean_absolute_difference_as_percent_of_the_mean_size": 13.3, "mean_absolute_difference_in_changes_between_members_as_percent_of_their_mean_size": 4.5}, "r²SCAN against HSE06": {"on_each_member's_sign": {"agree": 2, "disagree": 0}, "on_each_pair's_order": {"agree": 1, "disagree": 0}, "mean_difference": -0.015, "mean_absolute_difference_as_percent_of_the_mean_size": 0.4, "mean_absolute_difference_in_changes_between_members_as_percent_of_their_mean_size": 13.6}}}, {"quantity": "the level +1/0 with the passivant, in eV over the valence edge of the material that each member names", "methods_and_checks": [{"for": ["0%: a vacancy of O, with Si"], "about": "Plane-wave PAW DFT, with waves that fade out about a cutoff of 510 eV and end at 561, the one k-point (¼, ¼, ¼) and 0.01 eV of Gaussian smearing. The meta-GGA r²SCAN and the screened hybrid HSE06 each relaxed all the atoms, at a fixed lattice. The learned potential PET-MAD proposed the forms. Each defect is in its lowest held charge, and a group such as OH is whole unless a note says otherwise. A layer's band edges are calculated apart, in the same functional on a k-mesh, and lined up by the potential at its inner atoms. They are the bulk material's, and lack a thin layer's confinement, though a monolayer's are those of the lone sheet. A crystal's have r²SCAN's shift from spin–orbit coupling, which nothing else has, and a glass's lie in the tails of its bands. Against 10 measured activation energies of H₂'s reaction with dangling bonds and of the H's loss, with zero-point terms, HSE06 was 0.35 eV off on average (16% of their size). That missed our marks, but beat predicting no change between like cases. The others' mean misses were: HISS 0.36 eV (17%), r²SCAN 0.39 eV (18%). At the Si and Ge of a channel, its barriers counted from H₂ in the gas were on average 0.33 eV too low (21%), and its energies to free an H atom 0.48 eV too high (18%). Some of the measured barriers count from H₂ dissolved in the oxide, which could move that first error by 0.1 eV (6%) either way. Those are all in Si, SiGe, SiC or SiO₂, and no other material's, passivant's or step's energy was checked. r²SCAN's anharmonic X–H stretches were on average 2.6% from 12 measured ones, some of them on free surfaces. That failed our check, as it did no better between like cases than predicting no change. Against 10 measured levels of dangling bonds at Si and SiC under SiO₂, HSE06 was 0.58 eV off on average (28% of the gap). That failed our check, as it did no better between like cases than predicting no change. On Si its +1/0 levels were on average 0.31 eV too low (28%), and its 0/−1 levels 0.13 eV too high (12%). On SiC those of a C adatom over a second-layer C, which may not be the measured centre, were 2.01 eV too high (62%). Against 46 measured levels of main-group defects in bulk crystals, placed in the middle of such stacks' channels, HSE06 gave a value for 43, and was 0.13 eV off on average (7% of the gap). That missed our marks, but beat predicting no change between like cases. Against 24 measured levels of transition metals placed likewise, HSE06 was 0.18 eV off on average (13% of the gap). That passed our check. Against 9 measured levels in insulators, which are less surely assigned, HSE06 gave a value for 7, and was 0.54 eV off on average (8% of the insulator's calculated gap), mostly too low. That missed our marks, but beat predicting no change between like cases. Against 36 measured valence offsets at insulators, HSE06 was 0.73 eV off on average (36% of their size), mostly too low. That missed our marks, but beat predicting no change between like cases. HSE06's isotropic hyperfine couplings were a median of 22% from 9 measured ones. That missed our marks, but beat predicting no change between like cases. For SiO₂ on Si(001) (model 3), the HSE06 barrier for holes from Si into amorphous SiO₂, as a mean over its interfaces, is 0.69 eV (15%) under the median of 4 laboratories' measurements. For SiO₂ on Si(001) (model 3), the HSE06 barrier for electrons from the valence edge of Si into amorphous SiO₂, as a mean over its interfaces, is 0.55 eV (13%) under the median of 2 laboratories' measurements. On SiO₂ on Si(001) (model 3): The disorder of so small a cell leaves a built-in field of about 0.5 V/nm in the film, in HSE06, which shifts its levels with depth."}, {"for": ["25%: a vacancy of O, with Si₀.₇₅Ge₀.₂₅"], "about": "Plane-wave PAW DFT, with waves that fade out about a cutoff of 510 eV and end at 561, the one k-point (¼, ¼, ¼) and 0.01 eV of Gaussian smearing. The meta-GGA r²SCAN and the screened hybrid HSE06 each relaxed all the atoms, at a fixed lattice. The learned potential PET-MAD proposed the forms. Each defect is in its lowest held charge, and a group such as OH is whole unless a note says otherwise. A layer's band edges are calculated apart, in the same functional on a k-mesh, and lined up by the potential at its inner atoms. They are the bulk material's, and lack a thin layer's confinement, though a monolayer's are those of the lone sheet. A crystal's have r²SCAN's shift from spin–orbit coupling, which nothing else has, and a glass's lie in the tails of its bands. Against 10 measured activation energies of H₂'s reaction with dangling bonds and of the H's loss, with zero-point terms, HSE06 was 0.35 eV off on average (16% of their size). That missed our marks, but beat predicting no change between like cases. The others' mean misses were: HISS 0.36 eV (17%), r²SCAN 0.39 eV (18%). At the Si and Ge of a channel, its barriers counted from H₂ in the gas were on average 0.33 eV too low (21%), and its energies to free an H atom 0.48 eV too high (18%). Some of the measured barriers count from H₂ dissolved in the oxide, which could move that first error by 0.1 eV (6%) either way. Those are all in Si, SiGe, SiC or SiO₂, and no other material's, passivant's or step's energy was checked. r²SCAN's anharmonic X–H stretches were on average 2.6% from 12 measured ones, some of them on free surfaces. That failed our check, as it did no better between like cases than predicting no change. Against 10 measured levels of dangling bonds at Si and SiC under SiO₂, HSE06 was 0.58 eV off on average (28% of the gap). That failed our check, as it did no better between like cases than predicting no change. On Si its +1/0 levels were on average 0.31 eV too low (28%), and its 0/−1 levels 0.13 eV too high (12%). On SiC those of a C adatom over a second-layer C, which may not be the measured centre, were 2.01 eV too high (62%). Against 46 measured levels of main-group defects in bulk crystals, placed in the middle of such stacks' channels, HSE06 gave a value for 43, and was 0.13 eV off on average (7% of the gap). That missed our marks, but beat predicting no change between like cases. Against 24 measured levels of transition metals placed likewise, HSE06 was 0.18 eV off on average (13% of the gap). That passed our check. Against 9 measured levels in insulators, which are less surely assigned, HSE06 gave a value for 7, and was 0.54 eV off on average (8% of the insulator's calculated gap), mostly too low. That missed our marks, but beat predicting no change between like cases. Against 36 measured valence offsets at insulators, HSE06 was 0.73 eV off on average (36% of their size), mostly too low. That missed our marks, but beat predicting no change between like cases. HSE06's isotropic hyperfine couplings were a median of 22% from 9 measured ones. That missed our marks, but beat predicting no change between like cases. On SiO₂ on strained Si₀.₇₅Ge₀.₂₅(001): The disorder of so small a cell leaves a built-in field of about 0.5 V/nm in the film, in HSE06, which shifts its levels with depth. The alloy's order has two planes of pure Si and two of half Ge in turn, which a trend with depth will follow. The three planes beside interface 2 have no Ge."}], "members": [{"member": "0%: a vacancy of O, with Si", "note": "Bare: In HSE06 these atoms have left their sites in the clean stack, by up to 1.8 Å: in charge +2, Si118, Si137, O152 and O188; in charge +1, Si137. The energies and levels of such a charge include that rearrangement.", "HSE06": 1.01, "HISS": 1.19, "TASK": 1.01, "r²SCAN": 0.7}, {"member": "25%: a vacancy of O, with Si₀.₇₅Ge₀.₂₅", "note": "With the passivant: In charge −1 the atoms ended in different forms in HSE06 and r²SCAN, so part of their difference is one of structure.", "HSE06": 0.78, "HISS": 0.9, "TASK": 0.71, "r²SCAN": 0.48}], "agreement": {"margin": 0.05, "HISS against HSE06": {"on_each_member's_sign": {"agree": 2, "disagree": 0}, "on_each_pair's_order": {"agree": 1, "disagree": 0}, "mean_difference": 0.15, "mean_absolute_difference_as_percent_of_the_mean_size": 16.8, "mean_absolute_difference_in_changes_between_members_as_percent_of_their_mean_size": 26.1}, "TASK against HSE06": {"on_each_member's_sign": {"agree": 2, "disagree": 0}, "on_each_pair's_order": {"agree": 1, "disagree": 0}, "mean_difference": -0.035, "mean_absolute_difference_as_percent_of_the_mean_size": 3.9, "mean_absolute_difference_in_changes_between_members_as_percent_of_their_mean_size": 30.4}, "r²SCAN against HSE06": {"on_each_member's_sign": {"agree": 2, "disagree": 0}, "on_each_pair's_order": {"agree": 1, "disagree": 0}, "mean_difference": -0.305, "mean_absolute_difference_as_percent_of_the_mean_size": 34.1, "mean_absolute_difference_in_changes_between_members_as_percent_of_their_mean_size": 4.3}}}, {"quantity": "the level 0/−1 with the passivant, in eV over the valence edge of the material that each member names", "methods_and_checks": [{"for": ["0%: a vacancy of O, with Si"], "about": "Plane-wave PAW DFT, with waves that fade out about a cutoff of 510 eV and end at 561, the one k-point (¼, ¼, ¼) and 0.01 eV of Gaussian smearing. The meta-GGA r²SCAN and the screened hybrid HSE06 each relaxed all the atoms, at a fixed lattice. The learned potential PET-MAD proposed the forms. Each defect is in its lowest held charge, and a group such as OH is whole unless a note says otherwise. A layer's band edges are calculated apart, in the same functional on a k-mesh, and lined up by the potential at its inner atoms. They are the bulk material's, and lack a thin layer's confinement, though a monolayer's are those of the lone sheet. A crystal's have r²SCAN's shift from spin–orbit coupling, which nothing else has, and a glass's lie in the tails of its bands. Against 10 measured activation energies of H₂'s reaction with dangling bonds and of the H's loss, with zero-point terms, HSE06 was 0.35 eV off on average (16% of their size). That missed our marks, but beat predicting no change between like cases. The others' mean misses were: HISS 0.36 eV (17%), r²SCAN 0.39 eV (18%). At the Si and Ge of a channel, its barriers counted from H₂ in the gas were on average 0.33 eV too low (21%), and its energies to free an H atom 0.48 eV too high (18%). Some of the measured barriers count from H₂ dissolved in the oxide, which could move that first error by 0.1 eV (6%) either way. Those are all in Si, SiGe, SiC or SiO₂, and no other material's, passivant's or step's energy was checked. r²SCAN's anharmonic X–H stretches were on average 2.6% from 12 measured ones, some of them on free surfaces. That failed our check, as it did no better between like cases than predicting no change. Against 10 measured levels of dangling bonds at Si and SiC under SiO₂, HSE06 was 0.58 eV off on average (28% of the gap). That failed our check, as it did no better between like cases than predicting no change. On Si its +1/0 levels were on average 0.31 eV too low (28%), and its 0/−1 levels 0.13 eV too high (12%). On SiC those of a C adatom over a second-layer C, which may not be the measured centre, were 2.01 eV too high (62%). Against 46 measured levels of main-group defects in bulk crystals, placed in the middle of such stacks' channels, HSE06 gave a value for 43, and was 0.13 eV off on average (7% of the gap). That missed our marks, but beat predicting no change between like cases. Against 24 measured levels of transition metals placed likewise, HSE06 was 0.18 eV off on average (13% of the gap). That passed our check. Against 9 measured levels in insulators, which are less surely assigned, HSE06 gave a value for 7, and was 0.54 eV off on average (8% of the insulator's calculated gap), mostly too low. That missed our marks, but beat predicting no change between like cases. Against 36 measured valence offsets at insulators, HSE06 was 0.73 eV off on average (36% of their size), mostly too low. That missed our marks, but beat predicting no change between like cases. HSE06's isotropic hyperfine couplings were a median of 22% from 9 measured ones. That missed our marks, but beat predicting no change between like cases. For SiO₂ on Si(001) (model 3), the HSE06 barrier for holes from Si into amorphous SiO₂, as a mean over its interfaces, is 0.69 eV (15%) under the median of 4 laboratories' measurements. For SiO₂ on Si(001) (model 3), the HSE06 barrier for electrons from the valence edge of Si into amorphous SiO₂, as a mean over its interfaces, is 0.55 eV (13%) under the median of 2 laboratories' measurements. On SiO₂ on Si(001) (model 3): The disorder of so small a cell leaves a built-in field of about 0.5 V/nm in the film, in HSE06, which shifts its levels with depth."}, {"for": ["25%: a vacancy of O, with Si₀.₇₅Ge₀.₂₅"], "about": "Plane-wave PAW DFT, with waves that fade out about a cutoff of 510 eV and end at 561, the one k-point (¼, ¼, ¼) and 0.01 eV of Gaussian smearing. The meta-GGA r²SCAN and the screened hybrid HSE06 each relaxed all the atoms, at a fixed lattice. The learned potential PET-MAD proposed the forms. Each defect is in its lowest held charge, and a group such as OH is whole unless a note says otherwise. A layer's band edges are calculated apart, in the same functional on a k-mesh, and lined up by the potential at its inner atoms. They are the bulk material's, and lack a thin layer's confinement, though a monolayer's are those of the lone sheet. A crystal's have r²SCAN's shift from spin–orbit coupling, which nothing else has, and a glass's lie in the tails of its bands. Against 10 measured activation energies of H₂'s reaction with dangling bonds and of the H's loss, with zero-point terms, HSE06 was 0.35 eV off on average (16% of their size). That missed our marks, but beat predicting no change between like cases. The others' mean misses were: HISS 0.36 eV (17%), r²SCAN 0.39 eV (18%). At the Si and Ge of a channel, its barriers counted from H₂ in the gas were on average 0.33 eV too low (21%), and its energies to free an H atom 0.48 eV too high (18%). Some of the measured barriers count from H₂ dissolved in the oxide, which could move that first error by 0.1 eV (6%) either way. Those are all in Si, SiGe, SiC or SiO₂, and no other material's, passivant's or step's energy was checked. r²SCAN's anharmonic X–H stretches were on average 2.6% from 12 measured ones, some of them on free surfaces. That failed our check, as it did no better between like cases than predicting no change. Against 10 measured levels of dangling bonds at Si and SiC under SiO₂, HSE06 was 0.58 eV off on average (28% of the gap). That failed our check, as it did no better between like cases than predicting no change. On Si its +1/0 levels were on average 0.31 eV too low (28%), and its 0/−1 levels 0.13 eV too high (12%). On SiC those of a C adatom over a second-layer C, which may not be the measured centre, were 2.01 eV too high (62%). Against 46 measured levels of main-group defects in bulk crystals, placed in the middle of such stacks' channels, HSE06 gave a value for 43, and was 0.13 eV off on average (7% of the gap). That missed our marks, but beat predicting no change between like cases. Against 24 measured levels of transition metals placed likewise, HSE06 was 0.18 eV off on average (13% of the gap). That passed our check. Against 9 measured levels in insulators, which are less surely assigned, HSE06 gave a value for 7, and was 0.54 eV off on average (8% of the insulator's calculated gap), mostly too low. That missed our marks, but beat predicting no change between like cases. Against 36 measured valence offsets at insulators, HSE06 was 0.73 eV off on average (36% of their size), mostly too low. That missed our marks, but beat predicting no change between like cases. HSE06's isotropic hyperfine couplings were a median of 22% from 9 measured ones. That missed our marks, but beat predicting no change between like cases. On SiO₂ on strained Si₀.₇₅Ge₀.₂₅(001): The disorder of so small a cell leaves a built-in field of about 0.5 V/nm in the film, in HSE06, which shifts its levels with depth. The alloy's order has two planes of pure Si and two of half Ge in turn, which a trend with depth will follow. The three planes beside interface 2 have no Ge."}], "members": [{"member": "0%: a vacancy of O, with Si", "note": "Bare: In HSE06 these atoms have left their sites in the clean stack, by up to 1.8 Å: in charge +2, Si118, Si137, O152 and O188; in charge +1, Si137. The energies and levels of such a charge include that rearrangement.", "HSE06": 1.58, "HISS": 2.12, "TASK": 1.13, "r²SCAN": 1.2}, {"member": "25%: a vacancy of O, with Si₀.₇₅Ge₀.₂₅", "note": "With the passivant: In charge −1 the atoms ended in different forms in HSE06 and r²SCAN, so part of their difference is one of structure.", "r²SCAN": 0.87}]}]}